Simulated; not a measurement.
{"formula": "YAuSi", "space_group": "Pmmm", "property": "optical response and colour of a metal", "method": {"name": "r²SCAN", "program": "dft", "known_error": "In our tests on 21 metals, its reflectance near 633 nm missed the measured one by 4 percentage points in the median, but by 19 to 28 in copper, TiN and AuAl₂, and in an earlier test by 38 in VN."}, "notes": ["The spectrum is that of independent particles, without local fields or spin–orbit coupling. The free electrons' damping isn't calculated, but taken as 0.1 eV. The transitions between bands are smeared by 0.1 eV, and their lifetimes, which would smooth peaks and dips, are left out.", "A reflectance is a flat surface's at normal incidence, and the colour is that of its mirror reflection in daylight. They and ε are means over polarisations. The film is free-standing and has that mean ε, and the sunlight is AM1.5G. The sphere is far smaller than the wavelength, and a value for a range is a mean over photon energy.", "r²SCAN puts the filled d bands of Au too high, so any transitions from them begin too low, in a true metal by some tenths of an eV.", "The lowest plasmon is taken as the first energy at which ε₁ rises through zero with an ε₂ under 2, or under 5 if that zero is sharp. The strongest peak of energy loss can lie far higher. Over 8 eV ε₁ often grazes zero, so the plasmon can be many eV wide, and another zero could have counted. Its energy hasn't been tested against measurement."], "caution": "The crystal's structure or ground state is in some doubt; see the notes after the results.", "values": {"unscreened_plasma_energy_of_free_electrons_eV": 4.39, "least_unscreened_plasma_energy_over_polarisations_eV": 3.71, "polarisation_of_plasmon_and_onset": "along a", "lowest_plasmon_eV": 13.82, "interband_onset_eV": null, "reflectance_percent": {"450 nm": 41, "550 nm": 42, "633 nm": 44, "650 nm": 45}, "permittivity_at_633_nm": {"ε1": 1.4, "ε2": 14}, "interband_ε2": {"0.5 eV": 20, "0.75 eV": 19, "1 eV": 18, "1.25 eV": 16, "1.5 eV": 14, "2 eV": 13, "3 eV": 13, "5 eV": 9.2}, "colour_CIELAB": {"L*": 71, "a*": 1, "b*": 1, "C*": 1}, "sunlight_absorbed_by_an_opaque_piece_percent": 49, "daylight_through_a_10_nm_film_percent": 34, "width_of_hyperbolic_range_eV": 0.0, "absorption_of_a_small_sphere_in_water_um2_per_um3": {"400 to 700 nm": 16, "700 to 1350 nm": 8.4}, "mean_interband_ε2_from_800_to_2500_nm": 17}, "structure": {"cell": {"a": 3.905, "b": 4.253, "c": 7.437}, "sites": [["Y", "1a", 0, 0, 0], ["Y", "1g", 0, 0.5, 0.5], ["Au", "2s", 0.5, 0, 0.3176], ["Si", "2t", 0.5, 0.5, 0.1577]], "relaxed_in": "r²SCAN", "starting_structure": "a calculated one from the Alexandria database"}, "ground_state": {"method": "r²SCAN", "program": "dft", "energy_above_hull_meV_per_atom": 27, "magnetic_order": "none"}, "notes_on_the_results": {"notes": ["The free electrons' plasma energy is 4.39 eV (5.4 along a, 3.8 along b and 3.7 along c). The plasmon is given for light polarised along a, where the crystal conducts best. That polarisation's ε₁ first rises through zero at 1.82 eV, but with an ε₂ of 6.6 that is too damped to count as a plasmon. The lowest zero that is sharp, or has little loss, is the plasmon at 13.82 eV.", "For light polarised along a, the ε₂ of the transitions between bands is already over 1 at 0.3 eV, the lowest energy that is looked at, so no onset is given. A clear window, in which it stays under 1 just above the plasmon, is looked for only where the plasmon lies under 5 eV.", "At 633 nm, by axis, ε is 2.3 + 6.1i along a, 3.3 + 19i along b and −1.5 + 18i along c. Depending on the polarisation, it reflects 29% along a, 50% along b and 54% along c, a contrast of 25 points.", "The absorption of a small sphere of it in water has no strong, clear peak between 0.5 and 5 eV, but rises to 51 μm² per μm³ by 5 eV. The sphere's plasmon needs ε₁ near −3.5 and a small ε₂.", "From 3.98 eV to 6.12 eV, ε₁ is negative for one polarisation and positive for another, and that is the widest of several such stretches. But to count as hyperbolic it has to be larger in size than ε₂ in both, and no such range is 0.05 eV wide. Within that stretch it comes nearest at 4.32 eV, where ε is 2.0 + 5.8i along a, 0.74 + 13i along b and −1.8 + 9.6i along c.", "The remaining notes are on the crystal's structure and ground state.", "The crystal lies 27 meV per atom above another structure of this formula, a measured one (COD 1510299) in space group P6_3mc."]}, "run_times": {"this_property": ["r²SCAN single point with independent-particle optics (6 atoms, 448 k-points, 224-point k-mesh for the optics, 82 bands, k·p interpolation between the k-points): 64 s on 4 vCPUs (Intel Xeon)."]}}